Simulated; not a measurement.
{"series": "Loss of NHtBu from Te(NHtBu)Z as a radical, in the gas", "what_changes": "the ligand Z, which stays", "about": "These values are gathered from the members' own records, and the series may have further members that aren't given here. A pair of members is compared in the methods that have both. The methods disagree on it if two put it in opposite orders, each by more than any stated margin, and it's otherwise too close to tell if one is within that margin. Signs are counted likewise. A percentage is null where the mean size is within the margin. Agreement between methods doesn't show that they're right.", "quantities": [{"quantity": "the reaction's enthalpy at 298 K, in kJ/mol", "methods_and_checks": ["Single points, in Gaussian bases, on PBE0-D3(BJ) structures, with shared vibrational and spin–orbit terms. CCSD(T) is in a triple-zeta basis, with MP2's correction to quadruple zeta. A member may never have been made. The check that follows covers only the members that are marked as within it. On 36 measured main-group bond enthalpies (nearly all to H, halogens or alkyls, and none of them to Ga or In), ωB97M-V is off by a mean of 10 kJ/mol (3.1%), and passes the marks that were set beforehand."], "members": [{"member": "TeH(NHtBu) (Z = H)", "note": "TeH has a degenerate ground state, whose spin–orbit lowering (about 22 kJ/mol to first order) is treated only roughly, and may be missed in part or wholly. Every method shares that error.", "ωB97M-V": 189.2, "PBE0-D3(BJ)": 188.7, "r²SCAN-D4": 174.7, "ωB97M(2)": 200.9, "CCSD(T)": 196.1}, {"member": "TeMe(NHtBu) (Z = Me)", "note": "TeMe has a degenerate ground state, whose spin–orbit lowering (about 22 kJ/mol to first order) is treated only roughly, and may be missed in part or wholly. Every method shares that error.", "ωB97M-V": 196.2, "PBE0-D3(BJ)": 194.5, "r²SCAN-D4": 181.9, "ωB97M(2)": 208.6, "CCSD(T)": 204.4}, {"member": "TeCl(NHtBu) (Z = Cl)", "note": "TeCl has a degenerate ground state, whose spin–orbit lowering (about 22 kJ/mol to first order) is treated only roughly, and may be missed in part or wholly. Every method shares that error.", "ωB97M-V": 216.5, "PBE0-D3(BJ)": 216.9, "r²SCAN-D4": 206.2, "ωB97M(2)": 229.6, "CCSD(T)": 224.1}, {"member": "Te(NHtBu)2 (Z = NHtBu, tert-butylamido)", "ωB97M-V": 205.6, "PBE0-D3(BJ)": 198.6, "r²SCAN-D4": 184.2, "ωB97M(2)": 214.6, "CCSD(T)": 211.7}], "agreement": {"margin": 4.0, "all methods": {"on_each_member's_sign": {"agree": 4, "disagree": 0}, "on_each_pair's_order": {"agree": 5, "disagree": 0, "too_close_to_tell": 1}}, "PBE0-D3(BJ) against ωB97M-V": {"on_each_member's_sign": {"agree": 4, "disagree": 0}, "on_each_pair's_order": {"agree": 6, "disagree": 0}, "mean_difference": -2.2, "mean_absolute_difference_as_percent_of_the_mean_size": 1.2, "mean_absolute_difference_in_changes_between_members_as_percent_of_their_mean_size": 25.6}, "r²SCAN-D4 against ωB97M-V": {"on_each_member's_sign": {"agree": 4, "disagree": 0}, "on_each_pair's_order": {"agree": 5, "disagree": 0, "too_close_to_tell": 1}, "mean_difference": -15.1, "mean_absolute_difference_as_percent_of_the_mean_size": 7.5, "mean_absolute_difference_in_changes_between_members_as_percent_of_their_mean_size": 36.7}, "ωB97M(2) against ωB97M-V": {"on_each_member's_sign": {"agree": 4, "disagree": 0}, "on_each_pair's_order": {"agree": 6, "disagree": 0}, "mean_difference": 11.6, "mean_absolute_difference_as_percent_of_the_mean_size": 5.7, "mean_absolute_difference_in_changes_between_members_as_percent_of_their_mean_size": 14.2}, "CCSD(T) against ωB97M-V": {"on_each_member's_sign": {"agree": 4, "disagree": 0}, "on_each_pair's_order": {"agree": 6, "disagree": 0}, "mean_difference": 7.2, "mean_absolute_difference_as_percent_of_the_mean_size": 3.6, "mean_absolute_difference_in_changes_between_members_as_percent_of_their_mean_size": 7.7}}}, {"quantity": "the length of the bond that breaks, in Å", "methods_and_checks": ["Relaxed in PBE0-D3(BJ), in the DFT code. On 33 measured gas-phase bond lengths, PBE0-D3(BJ) is off by a mean of 0.009 Å (0.5%), and passes the marks that were set beforehand."], "members": [{"member": "TeH(NHtBu) (Z = H)", "PBE0-D3(BJ)": 2.014}, {"member": "TeMe(NHtBu) (Z = Me)", "PBE0-D3(BJ)": 2.027}, {"member": "TeCl(NHtBu) (Z = Cl)", "PBE0-D3(BJ)": 1.961}, {"member": "Te(NHtBu)2 (Z = NHtBu, tert-butylamido)", "PBE0-D3(BJ)": 2.007}]}]}